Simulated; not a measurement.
{"formula": "FeSnRuO6", "space_group": "P4_2nm", "property": "magnetic moments under pressure", "method": {"name": "r²SCAN+U (U = 2.5 eV on Fe), from cells of slightly less and more volume with the shape and atoms relaxed, at 0 K", "program": "dft", "known_error": "In our tests of r²SCAN on three strongly magnetic metals, the net moment's fall with pressure was within 12% of the measured one in two of them, but three times too small in YFe₂, and in 29 crystals whose d ln m/d ln V was 1 or more, another meta-GGA found no magnetic order in half, and typically differed by a factor of two in the rest."}, "notes": ["The values leave out spin–orbit coupling.", "The remaining notes are on the crystal's structure and ground state.", "The magnetic orders were compared without spin–orbit coupling, which is strong on Ru, and can change which is lowest.", "r²SCAN+U can choose the wrong magnetic order, or give one to a crystal that really has none."], "caution": "The crystal's structure or ground state is in some doubt; see the notes after the results.", "values": {"log_moment_slope_with_log_volume": 0.29, "hydrostatic_bulk_modulus_GPa": 208}, "structure": {"cell": {"a": 4.638, "c": 9.278}, "sites": [["Fe", "2a", 0, 0, 0], ["Sn", "2a", 0, 0, 0.3307], ["Ru", "2a", 0, 0, 0.665], ["O", "4c", 0.1881, 0.1881, 0.8281], ["O", "4c", 0.1941, 0.1941, 0.506], ["O", "4c", 0.2028, 0.2028, 0.1628]], "relaxed_in": "r²SCAN+U (U = 2.5 eV on Fe)", "starting_structure": "a calculated one from the Alexandria database"}, "ground_state": {"method": "r²SCAN+U", "program": "dft", "energy_above_hull_meV_per_atom": 35, "magnetic_order": "ferrimagnetic"}, "notes_on_the_results": {"notes": ["With 2% less and more volume (steps of 0.02 in ln V), and the shape and atoms relaxed, in the same magnetic order, the pressure changes by +4.37 and −3.97 GPa, which is a bulk modulus of 208 GPa. Each 1% of volume changes a by 0.41% and c by 0.19%.", "The integral of the spin density's size, which is 0.77 μB per atom, changes by −0.60% when squeezed and by +0.54% when stretched, so d ln m/d ln V is 0.29. The net moment changes by +0.003 and −0.002 μB per formula unit.", "The remaining notes are on the crystal's structure and ground state.", "The crystal comes out as a metal with its U, which suits insulators: a U favours moments, and an order of charges or orbitals that would open a gap can be missed."]}, "run_times": {"this_property": ["r²SCAN+U relaxation in a fixed cell, 5 runs (18 atoms, 432 k-points, spin-polarised): from 32 s (1 step) to 61 s (4 steps) on 16 vCPUs (AMD EPYC), summing to 4.4 min."]}}